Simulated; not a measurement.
{"formula": "Fe5B2P", "space_group": "I4/mcm", "property": "pair of antisites", "of": {"defect": "B and Fe on each other's sites", "charge": 0}, "method": {"name": "r²SCAN supercell, relaxed in a fixed cell", "program": "dft", "known_error": "It wasn't checked against measurement; in our tests larger cells changed it by up to 0.52 eV, and may change it by more where the two atoms aren't neighbours or leave their sites."}, "notes": ["Two nearby atoms of unlike elements, from among B and Fe, were exchanged in a ferromagnetic supercell of 80 atoms that repeats every 10.1 Å, and all atoms were relaxed in the fixed cell.", "An element's sites are numbered in the order in which the structure lists them.", "The remaining notes are on the crystal's structure and ground state.", "r²SCAN can give a metal moments that are too large, or that the real one lacks, and can choose the wrong order."], "values": {"energy_to_exchange_two_nearby_atoms_eV": 3.44}, "structure": {"cell": {"a": 5.491, "c": 10.279}, "sites": [["Fe", "4c", 0, 0, 0], ["Fe", "16l", 0.1705, 0.6705, 0.1389], ["B", "8h", 0.3837, 0.8837, 0], ["P", "4a", 0, 0, 0.25]], "relaxed_in": "r²SCAN", "starting_structure": "a measured one from the Crystallography Open Database"}, "ground_state": {"method": "r²SCAN", "program": "dft", "energy_above_hull_meV_per_atom": 0, "magnetic_order": "ferromagnetic"}, "notes_on_the_results": {"notes": ["The cheapest pair is B–Fe1 (2.20 Å), whose exchange takes 3.44 eV.", "The mean distance to the atoms that were nearest to each site goes from 1.81 to 2.38 Å with Fe on B's site (1 B) and from 2.20 to 2.06 Å with B on Fe1's site (1 Fe and 3 B, which end at 1.77 to 2.62 Å). Those atoms are each site's nearest before the swap, and needn't be so afterwards. The distances that shorten by 0.4 Å or more, to under 3.6 Å, are 2 B–Fe from 2.49 to 2.08 Å, 1 B–B from 2.20 to 1.77 Å, 1 B–Fe from 3.11 to 2.30 Å, 2 Fe–Fe from 4.18 to 3.20 Å, 1 B–Fe from 3.88 to 3.34 Å and 1 B–B from 3.44 to 2.92 Å. One Fe atom moves by 0.8 Å.", "The exchanged atoms' moments: Fe +2.3 μB, against +2.6 on its own site. Each is counted in a sphere whose size follows the atom's shortest bond, so part of a change can come from that. It changes the crystal's net moment by −0.69 μB.", "A learned potential (PET-OMat) gave DFT its first guesses, and found no other low minimum by pushing the atoms around this pair, leaving aside any in which it goes back. Also relaxed: B–Fe2 (2.15 Å), 0.01 eV higher; B–Fe2 (2.19 Å), 0.26 eV higher; B–Fe2 (4.18 Å), 0.99 eV higher; B–Fe2 (4.16 Å), 1.04 eV higher; B–Fe2 (3.74 Å), 1.14 eV higher. Part of that comparison is only on the relaxation's coarser k-points."]}, "run_times": {"this_property": ["The learned potential PET-OMat, relaxations of a supercell with an antisite pair, 2 runs (80 atoms, 3 defect positions): 34 to 40 s each on 16 vCPUs (Intel Xeon).", "r²SCAN relaxation in a fixed cell, 8 runs (80 atoms, 3×3×3 k-mesh, spin-polarised): from 3.0 min (4 steps) to 9.3 min (10 steps) on 16 vCPUs, summing to 38 min.", "r²SCAN single point, 11 runs (spin-polarised): from 74 s (80 atoms, 3×3×3 k-mesh) to 20 min (80 atoms, 192 k-points) on 16 vCPUs, summing to 91 min.", "r²SCAN single point (16 atoms, 135 k-points, spin-polarised): 26 s on 4 vCPUs (Intel Xeon).", "Together these used 35 vCPU-hours.", "Its runs, timed or not, include those on the perfect crystal."]}}